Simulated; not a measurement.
{"formula": "CsAg2TiCl8", "space_group": "P-1", "property": "refractive index and optical absorption", "method": {"name": "r²SCAN+rVV10 by independent particles, moved to HSE06's gap, without excitons, local fields, phonons or spin–orbit coupling", "program": "dft", "known_error": "Our tests don't cover a spectrum that fails its checks."}, "notes": ["The remaining notes are on the crystal's structure and ground state.", "r²SCAN+rVV10 can choose the wrong magnetic order, or give one to a crystal that really has none."], "caution": "Some of these results are doubtful; see the notes after them.", "values": {"refractive_index_at_589_nm": null, "onset_of_direct_absorption_at_1_per_μm_eV": null}, "structure": {"cell": {"a": 6.276, "b": 6.685, "c": 8.035, "alpha": 74.76, "beta": 84.64, "gamma": 90.33}, "sites": [["Cs", "1a", 0, 0, 0], ["Ag", "2i", 0.4412, 0.4917, 0.2107], ["Ti", "1g", 0, 0.5, 0.5], ["Cl", "2i", 0.0987, 0.5192, 0.7715], ["Cl", "2i", 0.274, 0.7479, 0.365], ["Cl", "2i", 0.2343, 0.2303, 0.4991], ["Cl", "2i", 0.4911, 0.2133, 0.0657]], "relaxed_in": "r²SCAN+rVV10", "starting_structure": "a calculated one from the Alexandria database"}, "ground_state": {"method": "r²SCAN+rVV10", "program": "dft", "energy_above_hull_meV_per_atom": 64, "magnetic_order": "antiferromagnetic"}, "notes_on_the_results": {"notes": ["The unshifted direct gap is under 0.15 eV. The dipoles grow as one over that gap, and a shift doesn't shrink them, so the absorption near the edge can be far too high. So none of the figures in these notes is given as a value.", "Optical spectrum by independent particles, in the DFT code with r²SCAN+rVV10, without excitons, local fields, phonons or spin–orbit coupling. Every transition is moved up by 0.45 eV, which makes the least direct gap 0.57 eV, as in HSE06. That is also its band gap.", "The transition across r²SCAN+rVV10's least direct gap is weak: its Kane energy 2|p|²/m is 0.06 eV, as a mean over polarisations. No transition at that point up to 3.0 eV higher has a mean Kane energy of 1 eV. But absorption is strong just above that gap, from transitions at other k-points, so this one doesn't describe the edge, which is given no Kane energy.", "Averaged over polarisations, absorption reaches 1 per μm (10⁴ cm⁻¹) at 0.57 eV, which is at the band gap of 0.57 eV, and 10 per μm at 0.57 eV. At 589 nm (2.10 eV) it is 5.8 per μm.", "Some polarisation reaches 1 per μm at 0.57 eV, and at 0.81 eV all of them do, a spread of 0.24 eV. The first polarisation lies at 42° from c and the last at 27° from a, 45° apart.", "Up to 8 eV, the mean ε₂, smoothed by 0.1 eV, has peaks of 13 at 0.6 eV, 3.1 at 3.0 eV, 3.1 at 3.8 eV and 2.2 at 5.5 eV.", "With the ions held, the mean permittivity is 9.49 in the static limit, for a long-wave index of 3.08 and a birefringence of 1.888. At 589 nm the mean refractive index is 2.03 (1.75 at 33° from b, 2.14 at 11° from a and 2.19 at 46° from c), with a birefringence of 0.439. That photon's energy lies above the direct gap, so the index there is the real part of a complex one, and can change fast with the wavelength. The mean index rises by 0.0728 from 656 to 486 nm, for an Abbe number of 14.1, which doesn't count, since the crystal absorbs at or near those wavelengths.", "Sunlight (AM1.5G) offers 63.9 mA/cm² above the band gap of 0.57 eV, of which a film 500 nm thick on a mirror, with no reflection at its front, absorbs 55.1. With only the radiative loss of a perfect absorber with that gap, the film's efficiency would be 15.2%.", "The shift exceeds the gap that it corrects, so the strength of the absorption near the edge is uncertain. In a magnet one shift for all transitions is crude, and those within an ion's own shell, which colour many such crystals, are missing.", "The remaining notes are on the crystal's structure and ground state.", "In r²SCAN+rVV10, a gap as narrow as this crystal's is often half the real one, or less."]}, "run_times": {"this_property": ["HSE06 single point with band energies, 2 runs (24 atoms, 18 k-points, bands at 7 k-points, spin-polarised): 62 to 94 s each on 32 vCPUs (Intel Xeon).", "PBEsol+U single point (24 atoms, 4 k-points, spin-polarised): 18 s on 4 vCPUs (Intel Xeon).", "HSE06 single point (24 atoms, 18 k-points, spin-polarised): 53 s on 32 vCPUs (Intel Xeon).", "r²SCAN+rVV10 single point with independent-particle optics (24 atoms, 144 k-points, 241 bands, k·p interpolation between the k-points, spin-polarised): 5.2 min on 16 vCPUs (Intel Xeon).", "r²SCAN+rVV10 single point with independent-particle optics (24 atoms, 144 k-points, 1 k-point for the optics, 41 empty bands, spin-polarised): 3.2 min on 16 vCPUs (Intel Xeon).", "Together these used 4.1 vCPU-hours."]}}